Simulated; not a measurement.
{"formula": "YScO3", "space_group": "Ibca", "property": "dielectric response", "method": {"name": "r²SCAN perturbation theory, at 0 K", "program": "dft", "known_error": "In our tests against measurements, in r²SCAN, electronic permittivities under 5, in transition metals' compounds, were typically 10% off (4 crystals), and static ones under 20 were 4% off (85, mostly measured at room temperature)."}, "notes": ["The indices and the reflectance, at normal incidence, hold well below the gap and above the vibrations, and the polarisability is by Clausius and Mossotti's relation. A single permittivity is a mean over directions, and the single index and the reflectance follow from the mean electronic permittivity. The principal indices are listed lowest first, and the birefringence is their spread.", "Tensors have x along a and y in the plane of a and b, and a Born tensor is that of the atom at its site's listed position, with a row for each direction of the field. An element's sites are numbered in the structure's order.", "The listed frequencies are harmonic, at Γ and transverse, with each degenerate set given once. Stability away from Γ wasn't calculated.", "The remaining notes are on the crystal's structure and ground state.", "The gap in r²SCAN is typically 20 to 30% too narrow, by our tests."], "caution": "The crystal's structure or ground state is in some doubt; see the notes after the results.", "values": {"static_permittivity": 16.1, "electronic_permittivity": 4.02, "ionic_permittivity": 12.0, "refractive_index": 2.0, "principal_refractive_indices": [1.999, 2.0, 2.012], "birefringence": 0.013, "reflectance_below_the_gap": 0.112, "electronic_polarisability_Å3_per_formula_unit": 8.01, "static_permittivity_tensor": [[15.9, 0, 0], [0, 17.7, 0], [0, 0, 14.6]], "electronic_permittivity_tensor": [[4.0, 0, 0], [0, 4.05, 0], [0, 0, 4.0]], "born_charges_e": [{"site": "Y1", "mean": 3.69, "tensor": [[3.4, 0, 0.32], [0, 3.47, 0], [0.5, 0, 4.21]]}, {"site": "Y2", "mean": 3.65, "tensor": [[3.81, -0.33, 0], [-0.37, 3.45, 0], [0, 0, 3.7]]}, {"site": "Sc1", "mean": 3.84, "tensor": [[3.93, -0.45, 0.65], [-0.61, 3.99, 0.41], [0.46, 0.37, 3.6]]}, {"site": "Sc2", "mean": 3.66, "tensor": [[3.61, 0, 0], [0, 4.08, 0.47], [0, 0.29, 3.29]]}, {"site": "O1", "mean": -2.48, "tensor": [[-2.27, -0.05, 0.23], [-0.08, -2.41, -0.21], [0.14, -0.18, -2.76]]}, {"site": "O2", "mean": -2.46, "tensor": [[-2.75, -0.32, 0.14], [-0.4, -2.35, 0.12], [0.22, 0.08, -2.29]]}, {"site": "O3", "mean": -2.48, "tensor": [[-2.35, 0.09, -0.04], [0.02, -2.74, -0.24], [0.02, -0.36, -2.35]]}], "infrared_active_frequencies_cm-1": [127, 139, 164, 172, 173, 177, 194, 195, 196, 206, 209, 221, 225, 239, 249, 252, 259, 268, 283, 285, 292, 314, 318, 319, 328, 328, 340, 349, 364, 365, 376, 381, 386, 389, 398, 405, 428, 451, 455, 455, 468, 486, 503, 519, 529, 582, 594, 601], "permittivity_that_each_adds": [0.0, 0.04, 0.19, 0.01, 0.05, 0.03, 0.18, 0.02, 0.15, 0.17, 0.0, 0.01, 0.21, 0.99, 0.02, 0.43, 0.45, 1.72, 0.0, 0.17, 0.04, 0.66, 0.49, 1.19, 0.33, 0.2, 1.29, 0.67, 0.65, 0.01, 0.01, 0.0, 0.12, 0.13, 0.0, 1.04, 0.12, 0.01, 0.0, 0.02, 0.1, 0.01, 0.02, 0.02, 0.0, 0.01, 0.01, 0.06], "other_optical_frequencies_cm-1": [126, 127, 138, 146, 148, 151, 157, 159, 167, 175, 177, 185, 195, 234, 236, 243, 246, 250, 263, 274, 275, 285, 285, 294, 296, 296, 301, 311, 317, 321, 333, 339, 339, 339, 356, 356, 366, 369, 371, 377, 383, 389, 406, 409, 410, 419, 424, 432, 444, 445, 448, 457, 459, 460, 464, 492, 507, 535, 549, 553, 557, 570, 594, 609, 615, 621, 628, 631, 639], "highest_polar_longitudinal_frequency_cm-1": 679}, "measured": ["Measured on YScO3 (amorphous): static permittivity 17 (film)."], "structure": {"cell": {"a": 10.187, "b": 10.213, "c": 10.293}, "sites": [["Y", "8d", 0.25, 0.0322, 0], ["Y", "8e", 0, 0.25, 0.0361], ["Sc", "8b", 0.25, 0.25, 0.25], ["Sc", "8c", 0.4626, 0, 0.25], ["O", "16f", 0.1098, 0.1505, 0.8744], ["O", "16f", 0.1163, 0.1082, 0.1616], ["O", "16f", 0.1577, 0.1224, 0.6182]], "relaxed_in": "r²SCAN", "starting_structure": "an ordered model of a disordered alloy, made by putting other elements into a structure from the Materials Project or the Crystallography Open Database and relaxing it with the learned potential PET-OMat"}, "ground_state": {"method": "r²SCAN", "program": "dft", "energy_above_hull_meV_per_atom": 38, "magnetic_order": "none"}, "notes_on_the_results": {"notes": ["Of the 12.0 that the ions add to the mean permittivity, 1.72 comes from the vibration at 268 cm⁻¹ (kinetic energy 49% O, 41% Sc and 10% Y), 1.29 from that at 340 cm⁻¹ (47% O, 36% Sc and 17% Y) and 1.19 from that at 319 cm⁻¹ (80% O and 15% Y). The lowest vibration that adds 0.1 or more is at 164 cm⁻¹ (69% Y and 23% Sc), and adds 0.19. The polar vibrations' mean frequency, weighted by what each adds and taken over inverse squares, is 288 cm⁻¹.", "The lowest optical vibration's kinetic energy is 91% Y, and the highest one's 94% O.", "The structure's symmetry forbids piezoelectricity.", "The remaining notes are on the crystal's structure and ground state.", "Another structure of this formula, one from the Materials Project in space group Pnma, lies 23 meV per atom below the crystal."]}, "run_times": {"this_property": ["r²SCAN DFPT Γ-point phonons, permittivity and Born charges with their ground state (40 atoms, 3×3×3 k-mesh, 3×3×3 k-mesh for the density and further k-points of its own for the field's response): 7 s on one H100 GPU."]}}